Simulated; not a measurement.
{"formula": "Ni3RuAl4", "space_group": "P4/mmm", "property": "plasma frequency and Fermi velocity", "method": {"name": "r²SCAN", "program": "The DFT code and BoltzTraP2 26.3.1", "known_error": "In our tests on 28 metals, its plasma frequencies missed the measured ones by 13% in the median and were mostly too high, most of all in the magnets Fe and FeSn, at 1.7 and 2.6 times the measured."}, "notes": ["BoltzTraP2 interpolated the bands from 507 irreducible k-points. The sums over the Fermi surface are at 300 K, without spin–orbit coupling. The plasma frequency is Drude's, unscreened. All electrons are taken to have one mean free path λ, which isn't calculated. Correlations that make electrons heavier are left out."], "structure": {"cell": {"a": 2.959, "c": 11.138}, "sites": [["Ni", "1a", 0, 0, 0], ["Ni", "2g", 0, 0, 0.2422], ["Ru", "1b", 0, 0, 0.5], ["Al", "2h", 0.5, 0.5, 0.1228], ["Al", "2h", 0.5, 0.5, 0.3724]], "relaxed_in": "r²SCAN", "starting_structure": "a calculated one from the Alexandria database"}, "values": {"plasma_frequency_eV": 5.31, "rms_fermi_velocity_1e5_m_per_s": 5.79, "resistivity_times_mean_free_path_1e-16_ohm_m2": 11.2, "lowest_plasma_frequency_eV": 3.48, "highest_plasma_frequency_eV": 6.02, "resistivity_times_mean_free_path_along_best_axis_1e-16_ohm_m2": 8.73, "resistivity_times_mean_free_path_along_worst_axis_1e-16_ohm_m2": 25.3}, "ground_state": {"method": "r²SCAN", "program": "dft", "energy_above_hull_meV_per_atom": 32, "magnetic_order": "none"}, "notes_on_the_results": {"notes": ["The plasma frequency is 6.02 eV in the ab plane and 3.48 along c, with a root mean square of 5.31. On their own k-mesh, these sums have 0.39 states per eV and atom at the Fermi level.", "The resistivity times λ is 8.73 × 10⁻¹⁶ Ω m² in the ab plane and 25.3 along c, with a harmonic mean of 11.2."]}, "run_times": {"this_property": ["r²SCAN single point with band energies, 2 runs (8 atoms, 484 k-points): 13 s (bands at 84 k-points) and 17 s (bands at 198 k-points) on 4 vCPUs (AMD EPYC).", "r²SCAN single point with band energies, 3 runs (8 atoms, 484 k-points): from 8 s (bands at 507 k-points) to 10 s (bands at 320 k-points) on 16 vCPUs (AMD EPYC), summing to 27 s.", "BoltzTraP2, band interpolation and Boltzmann transport, 3 runs (8 atoms, 6 bands): from 11 s (198 irreducible k-points) to 13 s (84 irreducible k-points) on 4 vCPUs (AMD EPYC), summing to 36 s.", "Together these used 12 vCPU-minutes."]}}